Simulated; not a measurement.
{"series": "Mg in place of Zn at the dislocations of ZnTe", "what_changes": "the dislocation", "about": "These values are gathered from the members' own records, and the series may have further members that aren't given here. A pair of members is compared in the methods that have both. The methods disagree on it if two put it in opposite orders, each by more than any stated margin, and it's otherwise too close to tell if one is within that margin. Signs are counted likewise. A percentage is null where the mean size is within the margin. Agreement between methods doesn't show that they're right.", "quantities": [{"quantity": "the binding energy at the best place found, with the Fermi level at mid-gap unless a note says otherwise, in eV (positive for attraction)", "methods_and_checks": ["Plane-wave PAW DFT, on periodic arrays of dislocations 1 to 4 nm apart. r²SCAN relaxed the structures, and the other methods are single points. This kind of calculation missed its small check against measurements. In Si, r²SCAN binds neutral O 44% and neutral B 90% more strongly than measured, and neutral Au 53% more weakly, though measurements average over sites. A weaker check of sites, mostly against images of nitride alloys, passed with 9 of 10: in eight cases in GaN, AlN and diamond (four from one experiment) r²SCAN puts the solute on the observed side of the core, as its size alone would, and in GaN it picks the dislocation that gathers more Al, but not the one that gathers more Mg. Binding energies in other hosts, and the charge levels, are unchecked."], "members": [{"member": "30° Shockley partial (Te core)", "r²SCAN": 0.18, "HSE06": 0.16, "dielectric-dependent r²SCAN hybrid": 0.18}, {"member": "30° Shockley partial (Zn core)", "r²SCAN": 0.1, "HSE06": 0.09, "dielectric-dependent r²SCAN hybrid": 0.1}, {"member": "perfect screw dislocation (glide set)", "r²SCAN": 0.25, "HSE06": 0.26, "dielectric-dependent r²SCAN hybrid": 0.24}], "agreement": {"margin": 0.03, "all methods": {"on_each_member's_sign": {"agree": 3, "disagree": 0}, "on_each_pair's_order": {"agree": 3, "disagree": 0}}, "HSE06 against r²SCAN": {"on_each_member's_sign": {"agree": 3, "disagree": 0}, "on_each_pair's_order": {"agree": 3, "disagree": 0}, "mean_difference": -0.00667, "mean_absolute_difference_as_percent_of_the_mean_size": 7.5, "mean_absolute_difference_in_changes_between_members_as_percent_of_their_mean_size": 20.0}, "dielectric-dependent r²SCAN hybrid against r²SCAN": {"on_each_member's_sign": {"agree": 3, "disagree": 0}, "on_each_pair's_order": {"agree": 3, "disagree": 0}, "mean_difference": -0.00333, "mean_absolute_difference_as_percent_of_the_mean_size": 1.9, "mean_absolute_difference_in_changes_between_members_as_percent_of_their_mean_size": 6.7}}}]}